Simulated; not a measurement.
{"step": "MoO2Cl2* → MoO2Cl* + Cl*", "face": "tetragonal MoSi₂(110)", "about": "Part of a network of reactions for the thermal atomic layer deposition of MoSi2 on itself. The slab was cut from the crystal at rev-vdW-DF2's lattice (a = 3.215, c = 7.867 Å), and is 6.8 Å thick, with its lowest 50% of atoms held and Mo and Si outermost. In rev-vdW-DF2 its surface energy is 8% above that of the lowest face that was tried, (112), at chemical potentials midway between those of the film's equilibria with its two neighbouring solids. In rev-vdW-DF2's tests of this slab with Cl, CO and an adatom, a finer k-mesh than the energies' moved an energy of adsorption by up to 0.005 eV (0.2%), a wider cell (where the site was the same) by 0.007 eV (0.3%), and more held layers by 0.04 eV (2.1%), where the percentages are of those energies' mean size. The film is taken to be this form of the crystal, though it may grow in another, or be amorphous.", "method": "Plane-wave PAW DFT in our DFT code. rev-vdW-DF2 made the structures and vibrations, from starts that learned potentials proposed, and r²SCAN+rVV10, optB88-vdW and RPBE are single points on those structures. optB88-vdW is close kin to rev-vdW-DF2, so their agreement shows little, and RPBE has no dispersion, so it binds large fragments too weakly. A star marks what is adsorbed. Each fragment is alone in its cell on a clean face, where a film that grows is crowded and rough. Energies are electronic, with no zero-point energy unless they say so. The slab is Mo28Si56, with its lowest 42 atoms held, in a cell of 1.25 nm² by 22.5 Å, with a dipole correction. Its k-mesh is 2×2 shifted for structures and 3×3 for energies, which are extrapolated from a Gaussian smearing of 0.2 eV. Each energy had a search for lower electronic states. rev-vdW-DF2's also tested for a magnet, and the other methods have spin only where it found one. Wavenumbers are with the slab held still, so by the reduced mass the stretch of a bond to one of its atoms is too low, by up to about half where that atom is much the lighter. Reactants and products are each at their lowest found, and apart, from runs that aren't among those timed here. For a metal complex that any cycle doses, a whole silane, H2, O2, O3 and N2O, that is only among the forms in which it lands from the gas. Free molecules and solids were relaxed in rev-vdW-DF2 too, in cells and meshes of their own, and each method has one cutoff for them and the slab. Atoms count as bonded within 1.22 times the sum of their covalent radii plus 0.1 Å, and hollows of different stacking aren't told apart.", "search": "The learned potential PET-MAD began 18 scans and 40 guesses with the bonds half made, and refined the lowest, which it also tried at 24 other places. Another learned potential climbed from 32 copies of the lowest tops. DFT tried 3 of the lowest paths, and a lower one may exist. Moves between sites and conformers are taken to be faster than the step. One calculator jumped between all these structures, which is the likely cause of any warning on its trajectory's energy.", "known_errors": ["Against 15 barriers of small molecules on Ru, Rh, Ir and NiAl, derived from measurements (three are those of functionals that match molecular beams, one of them RPBE), the mean absolute error was 0.41 eV (46% of the mean size) in rev-vdW-DF2, 0.50 (55%) in r²SCAN+rVV10, 0.35 (39%) in optB88-vdW and 0.16 (18%) in RPBE. On average rev-vdW-DF2 put the 7 from the gas 0.56 eV (77%) too low, the 5 splittings on the surface 0.29 eV (31%) too low and the 3 recombinations 0.28 eV (22%) too high. In rev-vdW-DF2, 29 differences between them of over 0.2 eV (0.87 on average) were 58% off, and 86% had the right sign. So rev-vdW-DF2 missed our pass mark (0.2 eV and 25%, with differences under 50% off and 85% right in sign). RPBE met it. Trends between faces are barely tested. No measured case had a halogen, a precursor or a large ligand, or was on Mo or a silicide.", "In all 26 whole reactions that were checked against tabulated enthalpies (of metal halides, carbonyls and RuO₄), all four methods put the way from the gaseous precursor to the film too far uphill, by a mean 1.6 to 1.9 eV a molecule (47% to 57% of the mean size). Their spread doesn't show this error, and how it's shared among the steps is unknown.", "A random 162 steps were searched again on PET-MAD alone, about three times as hard and from another seed. In rev-vdW-DF2 its top was over 0.1 eV lower (about 14% of a typical barrier) in 24, and that much higher in 11. Only 10 of the lower ones were converged saddles that lead to the products, and those were at most 0.5 eV lower.", "As a test of the program alone, VASP made r²SCAN+rVV10 single points on the same structures for 1099 steps of smaller fragments without spin. Its barriers differed from our DFT code's by a mean 0.004 eV (0.6% of their mean size), and by at most 0.03."], "outcome": "The top is a saddle that was converged on DFT's forces, with a negative curvature along its mode. DFT relaxations from its two sides gave the structures before and after it. Those could stop at 0.05 eV/Å, so either may be a shelf and no true minimum.", "top_above_the_reactants_eV": {"rev-vdW-DF2": 0.29, "r²SCAN+rVV10": 0.37, "optB88-vdW": 0.31, "RPBE": 0.27, "range": "0.10 eV, 32% of their mean size (0.08 eV without RPBE)"}, "top_above_the_free_molecule_eV": {"rev-vdW-DF2": -3.42, "r²SCAN+rVV10": -3.56, "optB88-vdW": -3.43, "RPBE": -1.66, "range": "1.90 eV, 63% of their mean size (0.14 eV without RPBE)", "signs": "agree"}, "reaction_energy_eV": {"rev-vdW-DF2": 0.06, "r²SCAN+rVV10": 0.14, "optB88-vdW": 0.08, "RPBE": -0.08, "range": "0.22 eV, of values near zero (0.08 eV without RPBE)", "signs": "differ, but only by RPBE's"}, "rates": {"about": "By transition-state theory, at kT/h over the highest in free energy of the top and the two sides, with no tunnelling, diffusion or count of equivalent paths. Where two fragments meet, a constant is per site, and is to be multiplied by both coverages. The adsorbate's atoms vibrate harmonically on a rigid slab, with imaginary modes and those under 50 cm⁻¹ raised to that, which understates the entropy of what is loosely bound.", "°C": [200, 300, 400], "forward": {"rev-vdW-DF2_zero_point_change_to_the_top_eV": -0.03, "rev-vdW-DF2_prefactor_over_the_top_at_300_°C_per_s": "1.0e+13", "log10_rate_constant_per_s": {"rev-vdW-DF2": [10.2, 10.8, 11.1], "r²SCAN+rVV10": [9.3, 10.0, 10.5], "optB88-vdW": [10.0, 10.5, 10.9], "RPBE": [10.5, 10.9, 11.3], "range": [1.2, 0.9, 0.8], "range_without_RPBE": [0.9, 0.8, 0.6]}}, "backward": {"rev-vdW-DF2_zero_point_change_to_the_top_eV": 0.0, "rev-vdW-DF2_prefactor_over_the_top_at_300_°C_per_s": "1.1e+12", "log10_rate_constant_per_s": {"rev-vdW-DF2": [9.7, 10.1, 10.4], "r²SCAN+rVV10": [9.6, 10.0, 10.3], "optB88-vdW": [9.6, 10.0, 10.3], "RPBE": [8.4, 9.0, 9.5], "range": [1.3, 1.1, 0.9], "range_without_RPBE": [0.1, 0.1, 0.1]}}, "from_the_gas": {"about": "Of an ideal gas that is trapped at every collision, and then either leaves or takes this step, on 15 sites a nm².", "collisions_per_site_and_s_at_10_Pa": [5700.0, 5200.0, 4800.0], "log10_chance_per_collision": {"rev-vdW-DF2": [0.0, 0.0, 0.0], "r²SCAN+rVV10": [0.0, 0.0, 0.0], "optB88-vdW": [0.0, 0.0, 0.0], "RPBE": [0.0, 0.0, 0.0], "range": [0.0, 0.0, 0.0], "range_without_RPBE": [0.0, 0.0, 0.0]}}}, "in_rev-vdW-DF2": {"apart": {"MoO2Cl2*": "Mo to 2 Mo and 2 Si; Cl to 1 Mo (×2); O to 1 Si; O to 1 Mo", "MoO2Cl*": "Mo to 2 Mo and 2 Si; Cl to 1 Mo; O to 1 Mo (×2)", "Cl*": "Cl to 1 Mo"}, "along_the_path": {"before": {"eV_against_the_top_on_the_structures_mesh": -0.16, "parting_Mo1–Cl2_Å": 2.48, "bonded": "Mo to 2 Mo and 2 Si; Cl to 1 Mo (×2); O to 1 Mo (×2)"}, "top": {"eV_against_the_top_on_the_structures_mesh": 0.0, "parting_Mo1–Cl2_Å": 3.23, "bonded": "Mo to 2 Mo and 2 Si; Cl to 1 Mo; O to 1 Mo (×2)"}, "after": {"eV_against_the_top_on_the_structures_mesh": -0.09, "parting_Mo1–Cl2_Å": 4.21, "bonded": "Mo to 2 Mo and 2 Si; Cl to 1 Mo (×2); O to 1 Mo (×2)"}}, "at_the_top": {"bonds_to_the_slab_Å": {"Mo1–Si(s)": [2.42, 2.58], "Mo1–Mo(s)": [2.92, 2.92], "Cl2–Mo(s)": [2.49], "O4–Mo(s)": [2.09], "O5–Mo(s)": [2.09]}, "own_bonds_Å": {"Mo1–Cl3": 2.39, "Mo1–O4": 1.86, "Mo1–O5": 1.86}, "bader_charge_e": -1.65, "bader_charges_e": {"Mo1": 1.37, "Cl2": -0.55, "Cl3": -0.53, "O4": -0.96, "O5": -0.96}, "work_function_eV": {"clean": 4.45, "with_it": 5.09}, "d_band_centre_of_the_bonded_atoms_when_clean_eV": -0.11, "largest_move_of_a_slab_atom_Å": 0.19, "wavenumbers_cm-1": "73i 85 86 91 129 153 204 214 229 237 291 323 383 651 672", "structure_Å": "Mo1 0.00 0.00 1.94; Cl2 -3.15 0.63 2.32; Cl3 2.27 -0.45 2.51; O4 -0.16 1.85 2.07; O5 -0.85 -1.65 2.07; Si(s) 1.22 -0.23 -0.14; Si(s) -1.45 0.28 -0.18; Mo(s) -0.58 -2.17 0.06; Mo(s) 0.26 2.23 0.06; Mo(s) -3.93 0.76 -0.04"}}, "doubts": ["Some of these results are doubtful; see the notes after them."], "notes_on_the_results": {"doubts": ["On PET-MAD the molecule broke as it landed in 30 of 112 tries, so it probably also has a faster way to split than this one."]}, "run_times": ["a search for a fragment's poses with the learned potential PET-MAD (89 atoms): 1,007 s on 16 vCPUs (Intel Xeon).", "a search for a step's saddles with the learned potential PET-MAD (89 atoms): 654 s on 16 vCPUs (AMD EPYC).", "rev-vdW-DF2 search for a saddle and its ends in our DFT code, with the learned potential PET-MAD choosing the steps, 2 runs (89 atoms): 180 to 716 s each on 16 vCPUs (AMD EPYC).", "rev-vdW-DF2 relaxation of a slab in our DFT code (84 atoms): 23 s on 16 vCPUs (AMD EPYC).", "rev-vdW-DF2 single point on a slab in our DFT code, with a search for lower electronic states, 3 runs (84 to 89 atoms): 35 to 437 s each on 16 vCPUs (AMD EPYC, Intel Xeon).", "r²SCAN+rVV10 single point on a slab in our DFT code, with a search for lower electronic states, 2 runs (84 to 89 atoms): 251 to 348 s each on 16 vCPUs (Intel Xeon).", "optB88-vdW single point on a slab in our DFT code, with a search for lower electronic states, 2 runs (84 to 89 atoms): 33 to 63 s each on 16 vCPUs (AMD EPYC, Intel Xeon).", "RPBE single point on a slab in our DFT code, with a search for lower electronic states, 2 runs (84 to 89 atoms): 30 to 101 s each on 16 vCPUs (AMD EPYC, Intel Xeon).", "searches for saddles and their ends with a learned potential, and not DFT (89 atoms): 35 s on one shared H100.", "rev-vdW-DF2 force constants of an adsorbate by finite differences in our DFT code (89 atoms): 1,380 s on 16 vCPUs (Intel Xeon)."]}